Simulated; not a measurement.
{"property": "core-level binding energies and their shifts (XPS)", "surface": "bare NiSi(010), in the setting Pnma, whose b is the shortest axis", "species": "N2H4 (hydrazine), after a reaction on the surface. It is split into 2 × NH2 (bonded to the surface's Si). Within the adsorbate 1 N–N bond opened.", "structure_from": "r²SCAN+rVV10 in our DFT code relaxed it, after a search with a learned potential. That search was for the whole adsorbate and met this product on the way, so other products may lie lower, and the barrier to it wasn't calculated. In that functional it lies at -4.29 eV from the clean slab and the free adsorbate.", "series": ["Core levels of the products of the adsorption of N2H4 on bare silicides and aluminides, changing the compound"], "slab": "The slab was cut from the bulk crystal, with 5 atomic layers. The lowest 2 are held at the bulk's places. Here its cell has 40 Ni, 40 Si, 2 N and 4 H in all, on 1.13 nm², which makes 0.89 of the added species per nm². This five-layer slab takes a (1×2) distortion of up to 0.5 Å, which is calculated and not a measured one, and an adsorbate can change it. The clean face is metastable, as a rearranged form of a slab of 80 atoms lies about 0.1 eV lower in r²SCAN+rVV10.", "definition": "A binding energy is the energy that takes one electron out of that atom's core shell, with the other electrons relaxed and the nuclei held, as in the main line of an X-ray photoelectron spectrum (XPS). It counts from the Fermi level. For a shift from a gas, the clean face's work function is added. A shift is this line less the other, so that a positive one is a higher binding energy. Its initial-state part is the change in the depth of the shell's Kohn–Sham level without a hole, and its final-state part is the rest, which is negative where the hole is better screened. Satellites, multiplets and vibrations are left out.", "method": "Plane-wave PAW DFT in VASP 6.6.1, in r²SCAN, RPBE and PBEsol, all on that one structure, with a cutoff of 450 eV, real-space projectors, Gaussian smearing of 0.15 eV, a shifted 3×3 mesh, and the Coulomb kernel cut off across the vacuum. The PAW files are Ni, Si_GW, N_GW and H. Each energy is the difference of two self-consistent total energies, with and without the hole (ΔSCF). The hole is spherical and has no spin, and the rest of the core is frozen. The runs have no spin. The electron goes to the Fermi level. Our own classical correction, for a charge and its mirror image with the calculated dipole, takes out the repulsion of the hole's periodic images. Charges are Bader's, from critic2, and count the hole's own. They're only a rough guide to a shift, since a hole makes its atom's basin swell, and the border between two atoms of one element moves easily. So a species' gain of Bader electrons overstates what the hole draws from the slab, most of all where its atom is bonded to the surface. A bond here is a distance within about 0.4 Å of the sum of two covalent radii.", "scale": "The calculation gives only differences, so each functional is made to match one measured line of each element, which no shift depends on: N 1s at 405.52 eV in NH3 gas (as given by Jana and Herbert, 2023); Si 2p3/2 at 107.1 eV in SiH4 gas (our estimate from the 107.3 eV that Ozaki et al., 2016 give for Si 2p, which we take for the doublet's centre); Ni 2p3/2 at 852.8 eV from the Fermi level in NiAl (as given by Hsu et al., 1988).", "known_errors": "Our lab check was on faces of metals, clean and with atoms or small molecules. r²SCAN missed 19 measured shifts of the substrate's own top atoms by 0.07 eV on average, or 20% of their mean size (RPBE by 0.06 eV and PBEsol by 0.06 eV), and by 0.1 at most, and had the right sign in 15 of the 15 of 0.2 eV or more. It missed 34 binding energies by 0.20 eV on average, or 0.05% (RPBE by 0.26 eV and PBEsol by 0.27 eV), and by 0.7 at most. In a change of those from one species or surface to another it missed by 0.29 eV, or 23% of the changes' mean size. That met our own marks. It had no case like this one, with such a species on this sort of substrate, so these values' errors may be larger. The scale of Ni is set in a metallic crystal, and carries over to other materials less well. On such scales r²SCAN's binding energies of gases were off from measurements by -0.1 to +0.1 eV for Sn, -1.2 to -0.3 eV for Ti, -1.1 to -0.3 eV for Cr, +0.3 to +0.4 eV for Fe and +0.2 to +0.9 eV for Co (at most 0.3%), and no other element was tested. A distance between such a line and another element's has that error too, and shifts between like compounds should be surer. On the molecules by which we chose the PAW files, r²SCAN's shifts differed on average from those of all-electron PySCF, whose whole core relaxes, by 0.04 eV for N (1%; 8 molecules; 0.02 eV in the final-state part alone), 0.18 eV for Si (7%; 6 molecules; 0.11 eV in the final-state part alone) and 0.08 eV for Ni (8%; 3 molecules; 0.23 eV in the final-state part alone). In tests on Al, Cu or Ru, a line moved by 0.02 eV on average and 0.07 at most with the holes twice as far apart, at the same coverage (6 holes, in PBEsol); by 0.01 eV on average and 0.02 at most with a finer k-mesh (6 holes, in PBEsol); by 0.04 eV on average and 0.14 at most with a cutoff of 600 eV and exact projectors (6 holes, in r²SCAN). At the top of a tall species the holes' distance moved one by 0.11 eV. No thicker slab of a metal was tested. No shift of a surface species from a free molecule was checked against measurements, and such a one also has the error of the face's vacuum level. The lines are for this coverage, and include the field of the species in the other cells. In three PBEsol tests outside metals, a quarter of the coverage moved a line by 0.14 to 0.37 eV, or 14 to 27% of the species' change to the vacuum level. A line also depends on its structure: bonds 0.02 Å shorter moved one molecule's Hf 4f by 0.22 eV.", "substrate": {"about": "Its own lines are of a hole in a supercell of 96 atoms of the bulk crystal, at the slab's calculated lattice. The scales' crystals have lattices of their own, so even a pure metal's line can differ a little from the one that sets its scale.", "binding_energy_eV": {"Ni 2p3/2": {"r²SCAN": 853.74, "RPBE": 853.68, "PBEsol": 853.66}, "Si 2p3/2": {"r²SCAN": 99.57, "RPBE": 99.68, "PBEsol": 99.77}}, "clean_face's_work_function_eV": {"r²SCAN": 4.72, "RPBE": 4.54, "PBEsol": 4.73}, "work_function_with_the_species_in_r²SCAN_eV": 4.15}, "lines": [{"line": "N 1s", "atom": "N1", "which_is": "N in NH2, bonded to 2 H, and to Si of the surface", "atoms_like_it_with_itself": 2, "bond_lengths_ang": {"H": [1.01, 1.01], "surface Si": [1.71]}, "hydrogen_bonds": ["donated to N, 2.28 Å from the H"], "height_over_the_clean_face's_outermost_heavy_atom_ang": 1.7, "binding_energy_eV": {"r²SCAN": 397.7, "RPBE": 397.72, "PBEsol": 397.77}, "shifts": [{"from": "free N2H4's N bonded to 2 H and N", "eV": {"r²SCAN": -3.54, "RPBE": -3.67, "PBEsol": -3.51}, "initial-state_part_in_r²SCAN_eV": 0.0, "final-state_part_in_r²SCAN_eV": -3.54}], "in_r²SCAN": {"bader_charge_without_and_with_the_hole_e": [-1.63, -1.46], "species'_gain_of_bader_electrons_with_the_hole": 0.37, "range_of_the_like_atoms'_initial-state_shifts_from_this_one_eV": [0.0, 0.2], "correction_for_the_hole's_images_already_included_eV": -0.02}}, {"line": "Si 2p3/2", "atom": "Si2", "which_is": "surface Si bonded to 4 Ni and Si, and to N of the species", "atoms_like_it_with_itself": 2, "bond_lengths_ang": {"Ni": [2.26, 2.4, 2.41, 2.49], "Si": [2.49], "species N": [1.71]}, "height_over_the_clean_face's_outermost_heavy_atom_ang": 0.2, "binding_energy_eV": {"r²SCAN": 99.58, "RPBE": 99.65, "PBEsol": 99.74}, "shifts": [{"from": "the substrate's own line", "eV": {"r²SCAN": 0.01, "RPBE": -0.03, "PBEsol": -0.02}, "initial-state_part_in_r²SCAN_eV": -0.24, "final-state_part_in_r²SCAN_eV": 0.25}], "in_r²SCAN": {"bader_charge_without_and_with_the_hole_e": [1.09, 0.4], "range_of_the_like_atoms'_initial-state_shifts_from_this_one_eV": [0.0, 0.09], "correction_for_the_hole's_images_already_included_eV": 0.0}}], "agreement_of_the_functionals": {"shifts_whose_sign_they_agree_on": 1, "shifts_whose_sign_they_disagree_on": 0, "other_shifts_within_0.1_eV_of_zero_in_one_or_more": 1, "their_mean_span": "0.10 eV, or 6% of the shifts' mean size"}, "clean_face's_top_atoms'_binding_energies_in_r²SCAN_eV": ["Si bonded to 4 Ni and Si, 0.0 Å deep: 98.99", "Si bonded to 5 Ni, 0.0 Å deep: 99.49", "Si bonded to 6 Ni and Si, 1.7 Å deep: 99.35"], "structure": {"about": "In Å, with z along the outward normal. The atoms with lines are numbered, and the rest of the species and the slab's nearest atoms follow.", "cell_ang": [[10.179, 0.0, 0.0], [0.0, 11.095, 0.0], [0.0, 0.0, 20.0]], "atoms": ["N1 0.00 0.00 0.00", "Si2 -0.30 0.54 -1.59", "N -2.55 -1.66 0.07", "H 0.59 0.49 0.65", "H -0.45 -0.83 0.36", "H -2.83 -0.74 0.38", "H -2.70 -2.35 0.80", "Si -2.84 -2.14 -1.57", "Ni -2.00 2.02 -1.79", "Ni -1.85 -0.51 -3.08", "Ni 0.58 2.76 -1.89", "Ni 0.66 -1.13 -3.18", "Si 1.56 1.08 -3.16", "Si -1.00 2.97 -3.47", "Ni -4.53 -3.65 -1.78", "Si -0.26 0.00 -4.95", "Ni -1.98 -4.39 -1.89", "Si -5.39 0.55 -1.73"]}, "run_times": ["the ground state of a slab in VASP, in PBEsol and then RPBE and then r²SCAN (86 atoms): 982 s on 16 vCPUs (Intel Xeon).", "a core hole of a slab in VASP, in PBEsol and then RPBE and then r²SCAN, 2 runs (86 atoms): 967 to 1,201 s each on 16 vCPUs (AMD EPYC)."]}